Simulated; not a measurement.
{"formula": "SrEuVO2Br2", "space_group": "I4mm", "property": "electric field gradients and quadrupole couplings", "method": {"name": "r²SCAN+U (U = 1 eV on V)", "program": "dft", "known_error": "In our tests on 74 crystals, none a known magnet or with a U, 83 quadrupole couplings lay typically 10% from the measured ones, but small ones can be far off, and in four salts with nearly degenerate d orbitals Fe's Mössbauer splittings were mostly 1.6 to 3 times too large."}, "notes": ["The gradients are for atoms at rest. Vzz is the tensor's principal value of largest size. A coupling is the size of eQVzz/h, for the isotope's tabulated quadrupole moment Q (Stone, IAEA, INDC(NDS)-0833, 2021). A site's number counts its element's sites in the structure's order.", "Spin–orbit coupling is left out, which can move the gradients at and beside Eu. In our tests it moved some heavy elements' by next to nothing, and Bi's in Bi₂Se₃ by over half.", "We haven't compared a gradient at Eu with measurement, so the known error doesn't cover it.", "The remaining notes are on the crystal's structure and ground state.", "r²SCAN can make the volume of a compound of divalent Eu 5% too small.", "r²SCAN puts europium's filled 4f states too high, so the real gap may be much wider than r²SCAN's.", "r²SCAN+U can choose the wrong magnetic order, or give one to a crystal that really has none."], "caution": "The crystal's structure or ground state is in some doubt; see the notes after the results.", "structure": {"cell": {"a": 4.167, "c": 16.037}, "sites": [["Sr", "2a", 0, 0, 0], ["Eu", "2a", 0, 0, 0.1964], ["V", "2a", 0, 0, 0.6], ["O", "4b", 0, 0.5, 0.0995], ["Br", "2a", 0, 0, 0.4241], ["Br", "2a", 0, 0, 0.773]], "relaxed_in": "r²SCAN+U (U = 1 eV on V)", "starting_structure": "a calculated one from the Open Quantum Materials Database"}, "values": {"sites": {"Sr": {"Vzz_1e21_V_per_m2": 3.53, "asymmetry": 0.0, "isotope": "87Sr", "quadrupole_coupling_size_MHz": 26.0, "highest_NQR_line_MHz": 4.34}, "Eu": {"Vzz_1e21_V_per_m2": 9.05, "asymmetry": 0.02, "isotope": "151Eu", "quadrupole_coupling_size_MHz": 198, "highest_NQR_line_MHz": 59.3}, "V": {"Vzz_1e21_V_per_m2": 11.7, "asymmetry": 0.0, "isotope": "51V", "quadrupole_coupling_size_MHz": 14.7, "highest_NQR_line_MHz": 3.15}, "O": {"Vzz_1e21_V_per_m2": 1.59, "asymmetry": 0.42, "isotope": "17O", "quadrupole_coupling_size_MHz": 0.982, "highest_NQR_line_MHz": 0.285}, "Br1": {"Vzz_1e21_V_per_m2": 5.39, "asymmetry": 0.0, "Vzz_axis": "along c (towards a neighbouring V)", "isotope": "79Br", "quadrupole_coupling_size_MHz": 40.2, "highest_NQR_line_MHz": 20.1}, "Br2": {"Vzz_1e21_V_per_m2": 5.95, "asymmetry": 0.0, "Vzz_axis": "along c (towards a neighbouring V)", "isotope": "79Br", "quadrupole_coupling_size_MHz": 44.4, "highest_NQR_line_MHz": 22.2}}}, "ground_state": {"method": "r²SCAN+U", "program": "dft", "energy_above_hull_meV_per_atom": 102, "magnetic_order": "ferrimagnetic", "kind_of_order_is_decided_in_this_method": false}, "notes_on_the_results": {"notes": ["By Löwdin's projections, Br1's p orbital along the axis of Vzz holds 1.77 electrons, and the two across it 1.81 each on average; Br2's p orbital along the axis of Vzz holds 1.76 electrons, and the two across it 1.80 each on average. These counts move charge from anions to cations, so they compare only between sites with like neighbours, and to about 0.03 electron. In our tests an imbalance of under 0.2 electron followed the gradient poorly.", "The gradients are those of the magnetic state, whose order, uneven filling of the orbitals or slight distortion can give a site a gradient or an asymmetry that the structure's symmetry forbids. Where it makes a site's atoms differ, the largest is given. Vzz runs from +5.16 to +5.39 at Br1 and from +5.74 to +5.95 at Br2. An NQR line leaves out the hyperfine field of that order, which would split it.", "The remaining notes are on the crystal's structure and ground state.", "The lowest calculated mixture of competing phases rests on the fitted energy of V, with which that metal's compounds are usually off by 0.1 eV for each of its atoms, and seldom by over 0.3. Alloys and other metal-rich compounds of V are left out in r²SCAN+U, and one of them might lower the mixture.", "Going by its formulas, the lowest mixture of competing phases holds more trivalent Eu than the crystal does. r²SCAN binds that ion too weakly, and so puts the crystal too low against that mixture.", "The magnetic order is undecided, since the lowest states are too close to rank with confidence.", "The gap depends on the order: in r²SCAN+U and on the same k-points, another state, with opposed spins and no net moment, has a gap that is 0.14 eV wider.", "The magnetic order is in doubt, since the runs that ranked the orders may have filled the orbitals differently."]}, "run_times": {"this_property": ["r²SCAN+U single point with electric field gradients (28 atoms, 144 k-points, spin-polarised): 7.2 min on 16 vCPUs (Intel Xeon).", "r²SCAN+U single point (28 atoms, 144 k-points, spin-polarised): 7.7 min on 16 vCPUs (Intel Xeon).", "Together these used 4.0 vCPU-hours."]}}